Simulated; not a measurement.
{"formula": "VCl2·2H2O", "space_group": "C2/m", "property": "effective masses", "method": {"name": "r²SCAN+U+rVV10 without spin–orbit coupling or phonons, as the bare bands' conductivity masses, averaged over each edge's carriers at 300 K", "program": "The DFT code and BoltzTraP2 26.3.1"}, "notes": ["A carrier's mass is the harmonic mean over directions.", "The distance to the next band is the least at one k-point, among the states within 0.1 eV of the edge.", "The moments are held in their order, which a real crystal may have lost at 300 K. Another order, even of nearly the same energy, can halve or double a heavy mass.", "Values are capped at 50 mₑ. A heavier mass is only rough, and the interpolation's noise can make it far too light.", "These masses can depend strongly on the U, and with the same U two codes differed by a quarter in one of our tests. Real carriers in such a crystal may hop as small polarons, which are left out.", "The remaining notes are on the crystal's structure and ground state.", "In our tests on oxides, the gap in r²SCAN with a U missed measured ones by 0.5 eV on average, and was about as often too wide as too narrow.", "r²SCAN+U+rVV10 can choose the wrong magnetic order, or give one to a crystal that really has none."], "caution": "Some of these results are doubtful; see the notes after them.", "structure": {"cell": {"a": 7.157, "b": 8.723, "c": 3.541, "beta": 97.14}, "sites": [["V", "2a", 0, 0, 0], ["O", "4g", 0, 0.2421, 0], ["H", "8j", 0.0846, 0.3084, 0.1627], ["Cl", "4i", 0.2471, 0, 0.5562]], "relaxed_in": "r²SCAN+U+rVV10 (U = 1 eV on V)", "starting_structure": "a calculated one from the Alexandria database"}, "values": {"electron_mass_mₑ": 2.0, "electron_masses_by_direction_mₑ": {"at 24° from the normal to the ab plane": 1.2, "along [10−1]": 1.6, "along b": 23}, "electron_density_of_states_mass_mₑ": 4.0, "effective_density_of_conduction_states_at_300_K_per_cm3": 2e+20, "distance_to_the_next_conduction_band_of_its_spin_eV": 0.55, "hole_mass_mₑ": 38, "hole_masses_by_direction_mₑ": {"along b": 22, "at 2° from a": 32, "at 2° from the normal to the ab plane": "over 50"}, "hole_density_of_states_mass_mₑ": 18, "effective_density_of_valence_states_at_300_K_per_cm3": 1.9e+21, "distance_to_the_next_valence_band_of_its_spin_eV": 0.18}, "ground_state": {"method": "r²SCAN+U+rVV10", "program": "dft", "energy_above_hull_meV_per_atom": 0, "magnetic_order": "antiferromagnetic"}, "notes_on_the_results": {"notes": ["Holes: 22.1 mₑ along b, 31.6 at 2° from a and 590 at 2° from the normal to the ab plane, with a harmonic mean of 38.2. Their density-of-states mass, with all bands and valleys, is 17.9 mₑ. At the edge's own wavevector, the next band of its spin lies 0.31 eV lower. Among the states within 0.1 eV of the edge, that vertical distance falls to about 0.18 eV.", "The magnetic cell is twice as large as the crystal's primitive cell. That folds the bands, so the next band can be the same one, brought from another wavevector."], "on_the_method": {"known_error": "We have no test on magnets or on bands as narrow as its holes', whose masses depend strongly on the functional and the U, and whose real carriers often hop as small polarons."}}, "run_times": {"this_property": ["r²SCAN+U+rVV10 single point with band energies, 6 runs (18 atoms, 192 k-points, spin-polarised): from 12 s (bands at 2 k-points) to 29 s (bands at 320 k-points) on 16 vCPUs (Intel Xeon), summing to 2.1 min.", "BoltzTraP2, band interpolation and Boltzmann transport (18 atoms, 10 bands, 602 irreducible k-points): 8 s on 4 vCPUs (AMD EPYC).", "Together these used 35 vCPU-minutes."]}}